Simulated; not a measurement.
{"formula": "Sr2Si", "space_group": "Pnma", "property": "point defect", "of": {"defect": "Er on Sr's site", "site": ["Sr", "4c", 0.1506, 0.25, 0.5785]}, "method": {"name": "HSE06 supercell at one k-point, with the atoms held where r²SCAN left them after a search in PBEsol, and corrected for its size, with the 4f electrons of Er held in the core, as many as Er³⁺ has", "program": "VASP 6.6.1, with our DFT code for the band gap and the permittivities, and pydefect 0.10.1 for the correction", "known_error": "This sort of defect wasn't checked systematically, but donors' levels deeper than 0.1 eV were 0.3 eV from measured ones on average, and anion vacancies' 0.5 eV; any level at which the 4f shell of Er gains or loses an electron is missing, and so is any charge that needs one."}, "notes": ["Charges from +1 to −1 were calculated, in a supercell of 48 atoms whose images lie 12.6 Å apart. There, at one mean-value k-point, away from Γ, VASP relaxed eleven defect structures with PBEsol, and then, with r²SCAN, the best at each charge that the defect held. A relaxation stops, often at its first step in the second functional, once it is predicted to gain under 4 meV more in the first or 8 meV in the second, and that gain is counted. One that runs out of steps may have up to 50 meV left. The size correction (after Kumagai and Oba) uses a static permittivity of 22 to 26 by axis. Of two sites it is on the one that is lowest at a charge of +1, by 0.73 eV in PBEsol. Its other charges were started only there, and on another site its levels may differ.", "Only the nearest neighbours are listed, so longer bonds may be left out.", "A shallow level's depth isn't the hybrid's own, since the model takes its mass and permittivity from the study in r²SCAN."], "caution": "Some of these results are doubtful; see the notes after them.", "values": {"host_band_gap_eV": 0.82, "stable_charges": [1, 0], "further_charges_may_be_stable": true, "transition_levels": [{"charges": "+1/0", "above_valence_band_eV": 0.82, "below_conduction_band_eV": 0.0, "kind": "shallow donor"}]}, "structure": {"cell": {"a": 8.132, "b": 5.142, "c": 9.58}, "sites": [["Sr", "4c", 0.0187, 0.25, 0.1739], ["Sr", "4c", 0.1506, 0.25, 0.5785], ["Si", "4c", 0.2532, 0.25, 0.8985]], "relaxed_in": "r²SCAN", "starting_structure": "a measured one from the Crystallography Open Database"}, "ground_state": {"method": "r²SCAN", "program": "our DFT code", "energy_above_hull_meV_per_atom": 0, "magnetic_order": "none"}, "notes_on_the_results": {"notes": ["VASP then ran HSE06 on two of the defect's structures and on the perfect cell, with the atoms held. Those are the states that were stable in r²SCAN or might become so, and the hybrid hasn't tested any other charge. The valence-band top is the perfect cell's highest level, moved by r²SCAN's step from its k-point to the true top, and the gap of 0.8 eV is HSE06's by our DFT code.", "As the Fermi level rises through the gap, the defect's charge goes from +1 to 0. (+1/0) is shallow: no deeper state of its electron was found, and a hydrogen-like model with a calculated band mass of 0.28 free-electron masses binds it by under 0.01 eV. No negative state was found to be stable in the gap.", "Counting from the valence-band top, the study from r²SCAN's energies, in the same gap, has (+1/0) shallow, under 0.01 eV from the conduction-band bottom by a hydrogen-like model.", "At a charge of +1, it has 4 Si at 2.94 to 2.98 Å and 7 Sr at 3.70 to 3.86 Å, where Sr had 4 Si at 3.18 to 3.24 Å and 7 Sr at 3.76 to 3.86 Å.", "The 4f electrons of Er are held in the core, so any band edge, level or trapping that they would bring is left out. At a charge of −1 the extra electrons spread widely from each of the search's usual starting structures that settled in PBEsol, whose conduction band lies too low. So four distorted starting structures were relaxed again at a k-point where that band lies 0.17 eV higher. None gave a settled structure with those electrons localised in the gap. A DX centre isn't ruled out.", "The remaining notes are on the crystal's structure and ground state.", "At its size, the gap in r²SCAN is typically 20 to 40% too narrow, by our tests, and can be under half the real one."]}, "run_times": {"this_property": ["Our DFT code, r²SCAN single point (12 atoms, 24 k-points): 4 s on 4 vCPUs (Intel Xeon 6975P-C).", "Our DFT code, HSE06 single point with band energies (12 atoms, 54 k-points, bands at 3 k-points): 86 s on 32 vCPUs (AMD EPYC).", "Our DFT code, r²SCAN single point with band energies (12 atoms, 54 k-points, bands at 4 k-points): 6 s on 4 vCPUs (AMD EPYC 9R45).", "Our DFT code, r²SCAN DFPT Γ-point phonons, permittivity and Born charges with their ground state (12 atoms, 108 k-points, further k-points of its own for the field's response): 5.6 min on 4 vCPUs (Intel Xeon 6975P-C).", "pydefect, finite-size charge corrections, 11 runs: 2 to 3 s each on 4 vCPUs (AMD EPYC), summing to 25 s.", "Its runs, timed or not, include those on the perfect crystal, and the semilocal search for the defect's structures."]}}